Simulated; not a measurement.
{"series": "One layer on MoSSe (Se–Mo–S from the bottom), antiparallel, on a common lattice", "what_changes": "the upper layer", "about": "These values are gathered from the members' own records, and the series may have further members that aren't given here. A pair of members is compared in the methods that have both. The methods disagree on it if two put it in opposite orders, each by more than any stated margin, and it's otherwise too close to tell if one is within that margin. Signs are counted likewise. A percentage is null where the mean size is within the margin. Agreement between methods doesn't show that they're right.", "quantities": [{"quantity": "the barrier to sliding out of the lower hollow, in meV per cell"}, {"quantity": "the binding energy, in meV/Å²"}, {"quantity": "the spacing in the lower hollow, in Å", "methods_and_checks": ["Plane-wave PAW DFT in VASP, for free-standing layers with static nuclei, each in its method's own structure. Any values in HSE06 or the RPA are instead single points on the r²SCAN+rVV10 structures. Each layer's type of structure is assumed, and it may never have been made in that form. r²SCAN+rVV10's steps are 10% off measured ones in bilayers and 20% in thicker stacks, for BN and dichalcogenides. It puts MoS₂'s above those of WS₂, MoSe₂ and WSe₂, where the one study of all four puts it lowest. Barriers, binding energies and gaps weren't checked against measurements, and the one wall's width that was is 51% too large. "], "members": [{"member": "MoSSe (S–Mo–Se from the bottom)", "r²SCAN+rVV10": 3.108, "LDA": 2.914}, {"member": "WSSe (Se–W–S from the bottom)", "r²SCAN+rVV10": 3.188, "LDA": 2.985}, {"member": "WSSe (S–W–Se from the bottom)", "r²SCAN+rVV10": 3.116, "LDA": 2.926}, {"member": "boron phosphide", "r²SCAN+rVV10": 3.349, "LDA": 3.141}], "agreement": {"margin": 0.005, "all methods": {"on_each_member's_sign": {"agree": 4, "disagree": 0}, "on_each_pair's_order": {"agree": 5, "disagree": 0, "too_close_to_tell": 1}}, "LDA against r²SCAN+rVV10": {"on_each_member's_sign": {"agree": 4, "disagree": 0}, "on_each_pair's_order": {"agree": 6, "disagree": 0}, "mean_difference": -0.199, "mean_absolute_difference_as_percent_of_the_mean_size": 6.2, "mean_absolute_difference_in_changes_between_members_as_percent_of_their_mean_size": 7.9}}}, {"quantity": "the gap in the hollow that is lower in r²SCAN+rVV10, in eV", "methods_and_checks": ["Plane-wave PAW DFT in VASP, for free-standing layers with static nuclei, each in its method's own structure. Any values in HSE06 or the RPA are instead single points on the r²SCAN+rVV10 structures. Each layer's type of structure is assumed, and it may never have been made in that form. r²SCAN+rVV10's steps are 10% off measured ones in bilayers and 20% in thicker stacks, for BN and dichalcogenides. It puts MoS₂'s above those of WS₂, MoSe₂ and WSe₂, where the one study of all four puts it lowest. Barriers, binding energies and gaps weren't checked against measurements, and the one wall's width that was is 51% too large. "], "members": [{"member": "MoSSe (S–Mo–Se from the bottom)", "r²SCAN+rVV10": 1.088, "LDA": 0.847, "HSE06": 1.495}, {"member": "WSSe (Se–W–S from the bottom)", "r²SCAN+rVV10": 0.737, "LDA": 0.834, "HSE06": 1.064}, {"member": "WSSe (S–W–Se from the bottom)", "r²SCAN+rVV10": 1.015, "LDA": 0.897, "HSE06": 1.399}, {"member": "boron phosphide", "r²SCAN+rVV10": 1.12, "LDA": 0.858, "HSE06": 1.363}], "agreement": {"margin": 0.02, "all methods": {"on_each_member's_sign": {"agree": 4, "disagree": 0}, "on_each_pair's_order": {"agree": 2, "disagree": 3, "too_close_to_tell": 1}}, "LDA against r²SCAN+rVV10": {"on_each_member's_sign": {"agree": 4, "disagree": 0}, "on_each_pair's_order": {"agree": 2, "disagree": 2, "too_close_to_tell": 2}, "mean_difference": -0.131, "mean_absolute_difference_as_percent_of_the_mean_size": 18.1, "mean_absolute_difference_in_changes_between_members_as_percent_of_their_mean_size": 98.2}, "HSE06 against r²SCAN+rVV10": {"on_each_member's_sign": {"agree": 4, "disagree": 0}, "on_each_pair's_order": {"agree": 4, "disagree": 2}, "mean_difference": 0.34, "mean_absolute_difference_as_percent_of_the_mean_size": 34.4, "mean_absolute_difference_in_changes_between_members_as_percent_of_their_mean_size": 44.9}}}, {"quantity": "the size of the change in the potential's step between the two hollow stackings, in mV", "methods_and_checks": ["Plane-wave PAW DFT in VASP, for free-standing layers with static nuclei, each in its method's own structure. Any values in HSE06 or the RPA are instead single points on the r²SCAN+rVV10 structures. Each layer's type of structure is assumed, and it may never have been made in that form. r²SCAN+rVV10's steps are 10% off measured ones in bilayers and 20% in thicker stacks, for BN and dichalcogenides. It puts MoS₂'s above those of WS₂, MoSe₂ and WSe₂, where the one study of all four puts it lowest. Barriers, binding energies and gaps weren't checked against measurements, and the one wall's width that was is 51% too large. "], "members": [{"member": "WSSe (Se–W–S from the bottom)", "r²SCAN+rVV10": 13.8, "LDA": 15.2, "HSE06-D3(BJ)": 10.5}, {"member": "WSSe (S–W–Se from the bottom)", "r²SCAN+rVV10": 2.3, "LDA": 5.1, "HSE06-D3(BJ)": 1.2}, {"member": "boron phosphide", "r²SCAN+rVV10": 141.7, "LDA": 176.8, "HSE06-D3(BJ)": 143.9}], "agreement": {"margin": 1.0, "all methods": {"on_each_member's_sign": {"agree": 3, "disagree": 0}, "on_each_pair's_order": {"agree": 3, "disagree": 0}}, "LDA against r²SCAN+rVV10": {"on_each_member's_sign": {"agree": 3, "disagree": 0}, "on_each_pair's_order": {"agree": 3, "disagree": 0}, "mean_difference": 13.1, "mean_absolute_difference_as_percent_of_the_mean_size": 24.9, "mean_absolute_difference_in_changes_between_members_as_percent_of_their_mean_size": 24.2}, "HSE06-D3(BJ) against r²SCAN+rVV10": {"on_each_member's_sign": {"agree": 3, "disagree": 0}, "on_each_pair's_order": {"agree": 3, "disagree": 0}, "mean_difference": -0.733, "mean_absolute_difference_as_percent_of_the_mean_size": 4.2, "mean_absolute_difference_in_changes_between_members_as_percent_of_their_mean_size": 3.9}}}]}